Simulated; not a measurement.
{"formula": "RhPtBi4", "space_group": "P2_1/c", "property": "electric field gradients and quadrupole couplings", "method": {"name": "r²SCAN+rVV10", "program": "dft", "known_error": "These runs use's own PAW data, which differ from the ground state's."}, "notes": ["Spin–orbit coupling is left out, which can move the gradients at and beside Pt and Bi. In our tests it moved some heavy elements' by next to nothing, and Bi's in Bi₂Se₃ by over half.", "We haven't compared a gradient at Pt with measurement, so the known error doesn't cover it."], "caution": "Some of these results are doubtful; see the notes after them.", "structure": {"cell": {"a": 6.67, "b": 6.681, "c": 6.69, "beta": 90.17}, "sites": [["Rh", "2a", 0, 0, 0], ["Pt", "2d", 0.5, 0, 0.5], ["Bi", "4e", 0.1242, 0.1334, 0.6342], ["Bi", "4e", 0.3655, 0.6277, 0.6274]], "relaxed_in": "r²SCAN+rVV10", "starting_structure": "a calculated one from the Alexandria database"}, "values": {"sites": {"Rh": {"Vzz_1e21_V_per_m2": -2.42, "asymmetry": 0.12}, "Pt": {"Vzz_1e21_V_per_m2": -1.48, "asymmetry": 0.82}, "Bi1": {"Vzz_1e21_V_per_m2": -22.7, "asymmetry": 0.75, "Vzz_axis": "at 27° to its shortest bond (to Rh)", "isotope": "209Bi", "quadrupole_coupling_size_MHz": 231, "highest_NQR_line_MHz": 36.7}, "Bi2": {"Vzz_1e21_V_per_m2": -19.5, "asymmetry": 0.51, "Vzz_axis": "towards a neighbouring Rh", "isotope": "209Bi", "quadrupole_coupling_size_MHz": 199, "highest_NQR_line_MHz": 32.5}}}, "ground_state": {"method": "r²SCAN+rVV10", "program": "dft", "energy_above_hull_meV_per_atom": 51, "magnetic_order": "none"}, "notes_on_the_results": {"notes": ["The gradients are for atoms at rest. Vzz is the tensor's principal value of largest size. A coupling is the size of eQVzz/h, for the isotope's tabulated quadrupole moment Q (Stone, IAEA, INDC(NDS)-0833, 2021, and for Bi arXiv:2503.19488). A site's number counts its element's sites in the structure's order.", "By Löwdin's projections in the DFT code, Bi1's p orbital along the axis of Vzz holds 1.10 electrons, and the two across it 1.02 each on average; Bi2's p orbital along the axis of Vzz holds 1.10 electrons, and the two across it 1.02 each on average. These counts move charge from anions to cations, so they compare only between sites with like neighbours, and to about 0.03 electron. In our tests an imbalance of under 0.2 electron followed the gradient poorly.", "The gradient at Pt is what is left of large parts that cancel.", "At Rh and Pt, a coarser mesh of k-points may change the gradient by up to a quarter, or by 0.04 × 10²¹ V/m² where it is small.", "Where the asymmetry is near 1, Vzz's sign and axis say little."]}, "run_times": {"this_property": ["r²SCAN+rVV10 single point with electric field gradients (12 atoms, 640 k-points): 40 s on 16 vCPUs (Intel Xeon).", "r²SCAN+rVV10 single point with electric field gradients on a coarser k-mesh as a check (12 atoms, 288 k-points): 40 s on 4 vCPUs (Intel Xeon).", "r²SCAN+rVV10 single point (12 atoms, 288 k-points): 17 s on 16 vCPUs (AMD EPYC).", "Together these used 18 vCPU-minutes."]}}